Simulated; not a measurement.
{"series": "Capture at the levels of B_Ge–v_Ge in SiGe, ordered as zinc blende (the real alloy is random)", "what_changes": "the charge", "about": "These values are gathered from the members' own records, and the series may have further members that aren't given here. A pair of members is compared in the methods that have both. The methods disagree on it if two put it in opposite orders, each by more than any stated margin, and it's otherwise too close to tell if one is within that margin. Signs are counted likewise. A percentage is null where the mean size is within the margin. Agreement between methods doesn't show that they're right.", "quantities": [{"quantity": "the level above the valence band, in eV", "methods_and_checks": ["DFT, in supercells of 120 to 224 sites, with the screened hybrid HSE06, r²SCAN with 1/ε∞ of exact exchange (DD-r²SCAN), the middle-range hybrid HISS and plain r²SCAN. Each has its own band edges and its own curves, along the line between the two charges' minima. A small v is a vacancy. HSE06's levels passed their lab check, missing 55 measured ones, mostly in Si, Ge and GaN, by 0.13 eV on average (10% of the gap), while HISS's and r²SCAN's failed it. HSE06's differences within a host missed by 0.14 eV, nearly their own mean size, its only three in oxides were about 0.4 eV too shallow, and no gate oxide or silicon nitride was checked."], "members": [{"member": "(0/-1)", "note": "Its own record has further notes. The search for starts, in HSE06 or r²SCAN, met a state well under its own lowest B_Ge–v_Ge(0), at this charge or another, in which the host had rearranged further or another defect had formed. That state wasn't taken as a start. The search for starts, in HSE06 or r²SCAN, met a state well under its own lowest B_Ge–v_Ge(-1), at this charge or another, in which the host had rearranged further or another defect had formed. That state wasn't taken as a start.", "HSE06": 0.4, "DD-r²SCAN": 0.43, "r²SCAN": 0.23}, {"member": "(-1/-2)", "note": "Its own record has further notes. The search for starts, in HSE06 or r²SCAN, met a state well under its own lowest B_Ge–v_Ge(-1), at this charge or another, in which the host had rearranged further or another defect had formed. That state wasn't taken as a start. The search for starts, in HSE06 or r²SCAN, met a state well under its own lowest B_Ge–v_Ge(-2), at this charge or another, in which the host had rearranged further or another defect had formed. That state wasn't taken as a start.", "HSE06": 0.65, "DD-r²SCAN": 0.59, "HISS": 0.81, "r²SCAN": 0.44}], "agreement": {"margin": 0.03, "all methods": {"on_each_member's_sign": {"agree": 2, "disagree": 0}, "on_each_pair's_order": {"agree": 1, "disagree": 0}}, "DD-r²SCAN against HSE06": {"on_each_member's_sign": {"agree": 2, "disagree": 0}, "on_each_pair's_order": {"agree": 1, "disagree": 0}, "mean_difference": -0.015, "mean_absolute_difference_as_percent_of_the_mean_size": 8.6, "mean_absolute_difference_in_changes_between_members_as_percent_of_their_mean_size": 36.0}, "r²SCAN against HSE06": {"on_each_member's_sign": {"agree": 2, "disagree": 0}, "on_each_pair's_order": {"agree": 1, "disagree": 0}, "mean_difference": -0.19, "mean_absolute_difference_as_percent_of_the_mean_size": 36.2, "mean_absolute_difference_in_changes_between_members_as_percent_of_their_mean_size": 16.0}}}, {"quantity": "the mean of the two charges' relaxation energies, in eV", "methods_and_checks": ["DFT, in supercells of 120 to 224 sites, with the screened hybrid HSE06, r²SCAN with 1/ε∞ of exact exchange (DD-r²SCAN), the middle-range hybrid HISS and plain r²SCAN. Each has its own band edges and its own curves, along the line between the two charges' minima. A small v is a vacancy. These missed their lab check: 20 in HSE06, mostly in GaN, were too large by 0.17 eV on average (53% of their mean), as an offset and not a factor, though changes within a host were good to 28%."], "members": [{"member": "(0/-1)", "note": "Its own record has further notes. HSE06's, DD-r²SCAN's and r²SCAN's rest on an extended curve.", "HSE06": 0.31, "DD-r²SCAN": 0.3, "r²SCAN": 0.23}, {"member": "(-1/-2)", "note": "Its own record has further notes.", "HSE06": 0.18, "DD-r²SCAN": 0.16, "HISS": 0.21, "r²SCAN": 0.12}], "agreement": {"margin": 0.03, "all methods": {"on_each_member's_sign": {"agree": 2, "disagree": 0}, "on_each_pair's_order": {"agree": 1, "disagree": 0}}, "DD-r²SCAN against HSE06": {"on_each_member's_sign": {"agree": 2, "disagree": 0}, "on_each_pair's_order": {"agree": 1, "disagree": 0}, "mean_difference": -0.015, "mean_absolute_difference_as_percent_of_the_mean_size": 6.1, "mean_absolute_difference_in_changes_between_members_as_percent_of_their_mean_size": 7.7}, "r²SCAN against HSE06": {"on_each_member's_sign": {"agree": 2, "disagree": 0}, "on_each_pair's_order": {"agree": 1, "disagree": 0}, "mean_difference": -0.07, "mean_absolute_difference_as_percent_of_the_mean_size": 28.6, "mean_absolute_difference_in_changes_between_members_as_percent_of_their_mean_size": 15.4}}}]}